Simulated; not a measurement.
{"molecule": "InFI", "what": "The cross section and rate for the ionisation of fluoroiodoindium by electrons, with its polarisability, in the gas", "formula": "FIIn", "about": "Each species is calculated as one molecule in vacuum, in its lowest form found. Molecules are chosen to fill series, and some have never been made.", "series": ["The ions of MFI, in the gas", "The ions of InIX, in the gas", "The ions of InFX, in the gas", "The ions of InFₙI, in the gas", "The ions of InF₂₋ₙIₙ, in the gas", "The ions of InFIₙ, in the gas"], "method": {"structure": "The lowest form found of the neutral, a doublet, from starts that the learned potential OrbMol-v2 proposed. It was relaxed in ωB97X-D3(BJ), in PySCF.", "cross_section": "The binary-encounter-Bethe (BEB) model of Kim and Rudd (Phys. Rev. A 50, 3954), a formula with no fitted constant, on the binding and kinetic energies of Hartree–Fock orbitals from PySCF 2.15.1. Those are in def2-TZVP. The level with the largest share (95%) of the orbital that ωB97X-D3(BJ)'s ion lacks is moved to ωB97M-V's vertical ionisation energy, as is any that lies above that, and the others keep Hartree–Fock's energies, which are often too deep. The rates depend strongly on those levels, so they're rougher than the peak. It's the total over all the ions that a collision gives, but leaves out excitation followed by autoionisation. Orbitals of like energies are listed together. Atoms beyond Ne have that basis uncontracted, and SBKJC core potentials, after Huo and Kim (Chem. Phys. Lett. 319, 576). Ionisation from those cores is left out.", "on_G₀W₀'s_levels": "The same sum, on ωB97X-D3(BJ)'s orbitals in that basis, with their binding energies from PySCF's G₀W₀ (density-fitted, by analytic continuation), and with no level moved. Each estimates a band of the photoelectron spectrum, without spin–orbit coupling, though beyond about 20 eV a real band often breaks up into satellites. Levels that DFT puts deeper than 40 eV only keep DFT's energies, and are marked so. A level's make-up is Löwdin's, in the free atoms' orbitals. Each spin has levels of its own, which only roughly stand for the ion's multiplets.", "dipole_and_polarisability": "ωB97M-V without its VV10 term, in PySCF, with all electrons in x2c-TZVPPall and diffuse functions. The polarisability is the electronic part alone, from the dipole in small static fields."}, "checks_against_measurements": ["On 13 measured peak cross sections of main-group molecules (etchants, CO2 and halides of Si, Ga, Ge and Sn), BEB on Hartree–Fock's levels is off by a mean of 1.54 Å² (20.6%), and it misses the limits that were set beforehand (20% in values, 50% in their differences, and 85% of those with the right sign). Its mean signed error is -9.8%, and its largest is 3.71 Å². Its differences between related molecules are 38% off, and 10 of the 11 that are clearly not zero have the right sign. On those 13, BEB on G₀W₀'s levels is off by 22.7%, and misses the limits too. On 7 more (alcohols, oxides of nitrogen and C2H2), which are too few to judge, the two are off by 12.5% and 20.6%, or 16.1% and 19.5% with a rough value for SiMe4.", "The rates, and the cross sections away from the peak, aren't checked.", "On 240 measured photoelectron bands up to 20 eV, of 50 small closed-shell molecules with no metal (matched in order), G₀W₀ is off by a mean of 0.24 eV (1.6%) and at most 1.0 eV, which passes the limit of 3% that was set beforehand. On 58 measured first bands of closed shells, many with heavy atoms, G₀W₀ is off by a mean of 0.15 eV (1.3%) and at most 0.5 eV, which passes the limit of 3% that was set beforehand. Radicals' aren't checked.", "On 16 measured polarisabilities (of hydrides, halides, three metallocenes and OsO4), ωB97M-V is off by a mean of 0.31 Å³ (3.6%), which passes the limit of 6% that was set beforehand, as do its trends. It had no case like this one, so this counts as unchecked."], "vertical_ionisation_energy_eV": {"ωB97M-V": 8.84, "PBE0-D3(BJ)": 8.85, "r²SCAN-D4": 8.88, "B2GP-PLYP-D3(BJ)": 8.81, "CCSD(T)": 8.77}, "Hartree–Fock_orbitals_[binding_eV,kinetic_eV,electrons]": [[9.2, 21.8, 1, "moved to the ionisation energy"], [10.5, 13.2, 4], [12.0, 22.2, 1], [13.2, 24.6, 1], [15.6, 81.0, 4], [16.1, 71.9, 1], [17.0, 71.4, 1], [23.9, 13.6, 1], [24.4, 14.1, 1], [29.4, 122.1, 10], [40.5, 104.1, 2], [98.8, 89.6, 6], [146.1, 59.7, 2], [713.3, 1013.5, 2]], "BEB_cross_section_Å²": {"10 eV": 0.13, "12 eV": 0.876, "15 eV": 2.39, "20 eV": 4.59, "30 eV": 7.18, "50 eV": 9.23, "70 eV": 9.57, "100 eV": 9.23, "200 eV": 7.42, "500 eV": 4.51, "1000 eV": 2.79}, "its_peak": {"eV": 70, "Å²": 9.57}, "BEB_rate_coefficient_for_Maxwellian_electrons_m³_per_s": {"kT = 2 eV": {"value": 4.2e-16, "with_the_methods'_highest_and_lowest_ionisation_energies": [4.2e-16, 4.3e-16]}, "kT = 3 eV": {"value": 3e-15, "with_the_methods'_highest_and_lowest_ionisation_energies": [3e-15, 3.1e-15]}, "kT = 5 eV": {"value": 1.7e-14, "with_the_methods'_highest_and_lowest_ionisation_energies": [1.7e-14, 1.7e-14]}, "kT = 10 eV": {"value": 7.7e-14, "with_the_methods'_highest_and_lowest_ionisation_energies": [7.7e-14, 7.7e-14]}}, "on_G₀W₀'s_levels": {"G₀W₀_levels_[binding_eV,kinetic_eV,electrons,make-up]": [[9.0, 26.9, 1, "39% In 5s, 32% I 5p"], [10.2, 14.0, 4, "94% I 5p"], [11.7, 34.8, 1, "53% I 5p, 24% F 2p"], [12.5, 43.5, 1, "42% I 5p, 36% F 2p"], [13.4, 80.1, 4, "93% F 2p"], [14.4, 59.6, 1, "61% F 2p, 23% In 5s"], [15.0, 57.0, 1, "56% F 2p, 29% In 5s"], [21.1, 18.5, 2, "82% I 5s"], [25.7, 119.6, 9, "97% In 4d"], [25.9, 121.3, 1, "100% In 4d"], [34.3, 104.9, 2, "90% F 2s"], [86.3, 89.8, 6, "100% In 4p", "DFT's"], [129.4, 60.5, 2, "100% In 4s", "DFT's"], [672.0, 1012.9, 2, "100% F 1s", "DFT's"]], "BEB_cross_section_Å²": {"10 eV": 0.0995, "12 eV": 0.988, "15 eV": 2.63, "20 eV": 5.0, "30 eV": 7.9, "50 eV": 10.2, "70 eV": 10.6, "100 eV": 10.2, "200 eV": 8.26, "500 eV": 5.02, "1000 eV": 3.1}, "its_peak": {"eV": 70, "Å²": 10.6}, "BEB_rate_coefficient_for_Maxwellian_electrons_m³_per_s": {"kT = 2 eV": 4.6e-16, "kT = 3 eV": 3.3e-15, "kT = 5 eV": 1.9e-14, "kT = 10 eV": 8.5e-14}, "agreement": "Its first level, at 8.96 eV, is within 1% of ωB97M-V's vertical ionisation energy without its spin–orbit shift. Its peak is 10% above that on Hartree–Fock's levels, and its rate at kT = 3 eV is 10% above theirs."}, "in_ωB97M-V": {"dipole_moment_D": 2.65, "mean_polarisability_Å³": 11.5}, "atoms_in_ωB97X-D3(BJ)_Å": "In 0.000 0.000 0.000; F -0.346 1.021 1.640; I 2.511 -0.449 -0.713", "run_times": ["ωB97X-D3(BJ) relaxations of a neutral species, with its vibrations, and its single points in four functionals and with spin–orbit coupling, and its ions at that structure, its Hartree–Fock orbitals and its dipole in small fields, in PySCF (3 atoms): 218 s on 4 vCPUs (AMD EPYC).", "ωB97X-D3(BJ) single points of a neutral and its cation, with the neutral's Hartree–Fock orbitals and G0W0 levels, in PySCF (3 atoms): 28 s on 4 vCPUs (AMD EPYC)."]}